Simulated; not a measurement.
{"formula": "In4Se3S", "space_group": "P6_3mc", "property": "spin–orbit splittings at the band edges", "method": {"name": "r²SCAN with spin–orbit coupling", "program": "dft", "known_error": "In our tests on 11 semiconductors with no atom heavier than tellurium, r²SCAN's split-off energies were typically 5% under the measured ones (in Carrier and Wei, arXiv:cond-mat/0403409), while its gaps are usually too narrow, and its spin splittings have had only one test against measurement (Sakano et al., arXiv:1205.3005)."}, "notes": ["The bands, and so the gap, were made self-consistent with spin–orbit coupling, with no atom moved.", "Coordinates of k are in the reciprocal axes of the conventional cell."], "caution": "The crystal's structure or ground state is in some doubt; see the notes after the results.", "structure": {"cell": {"a": 3.981, "c": 33.458}, "sites": [["In", "2a", 0, 0, 0], ["In", "2a", 0, 0, 0.0834], ["In", "2b", "1/3", "2/3", 0.2467], ["In", "2b", "1/3", "2/3", 0.3299], ["Se", "2a", 0, 0, 0.2083], ["Se", "2a", 0, 0, 0.3684], ["Se", "2b", "1/3", "2/3", 0.9615], ["S", "2b", "1/3", "2/3", 0.1164]], "relaxed_in": "r²SCAN+rVV10", "starting_structure": "a calculated one, made by putting other elements into a structure from the Materials Project or the Crystallography Open Database and relaxing it with the learned potential PET-OMat"}, "values": {"r²SCAN_gap_without_the_coupling_eV": 0.94, "r²SCAN_gap_with_the_coupling_eV": 0.92, "valence_top_at": "near k = (0.01, 0, 0)", "conduction_bottom_at": "Γ", "valence_spin_splitting_meV": 5, "valence_spin_splitting_coefficient_α_eV_Å": 0.11, "conduction_spin_splitting_meV": 0, "conduction_spin_splitting_coefficient_α_eV_Å": 0.18}, "ground_state": {"method": "r²SCAN+rVV10", "program": "dft", "energy_above_hull_meV_per_atom": 8, "magnetic_order": "none"}, "notes_on_the_results": {"notes": ["Without the coupling, neither edge is a threefold level that lies clear of the other bands, so no split-off energy is given.", "Spins at the valence edge: the band's two branches lie 5.2 meV apart. The edge lies 0.025 Å⁻¹ from Γ, where time reversal makes them meet, and 1.2 meV higher than the band there. Near Γ they part by 2αk, with a linear coefficient α of 0.11 eV Å across [0 0 1] and next to nothing along it. The spins circle round the point at right angles to k, in Rashba's pattern. Their component along any one axis makes up at most 50% of their squared length, with each direction of k weighted by its splitting squared. By the same measure, Rashba's pattern makes up 100%.", "Spins at the conduction edge: the band's two branches lie within 1 meV of each other. Near Γ they part by 2αk, with a linear coefficient α of 0.18 eV Å across [0 0 1] and next to nothing along it. The spins circle round the point at right angles to k, in Rashba's pattern. Their component along any one axis makes up at most 50% of their squared length, with each direction of k weighted by its splitting squared. By the same measure, Rashba's pattern makes up 100%.", "The remaining notes are on the crystal's structure and ground state.", "At its size, the gap in r²SCAN+rVV10 is typically 20 to 40% too narrow, by our tests, and can be under half the real one."]}, "run_times": {"this_property": ["r²SCAN single point, 2 runs (16 atoms): 11 s (36 k-points) and 40 s (200 k-points) on 4 vCPUs.", "r²SCAN single point with band energies, 2 runs (16 atoms, 64 k-points): 54 s (bands at 52 k-points) and 68 s (bands at 3 k-points) on 4 vCPUs.", "r²SCAN+SOC single point with band energies (16 atoms, 49 k-points, with a search for the band edges over many further k-points): 75 s on 16 vCPUs (AMD EPYC).", "Together these used 32 vCPU-minutes."]}}